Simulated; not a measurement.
{"formula": "BaCaAgAu", "space_group": "Amm2", "property": "Bader charges", "method": {"name": "r²SCAN, with Bader's analysis of the density", "program": "our DFT code", "known_error": "In our tests on over 100 crystals, our DFT code's and VASP's mean charges of an element differed by 0.01 e in the median, and by about 0.3 e at most, in perchlorates, where our DFT code's match a calculation with all the electrons."}, "notes": ["A Bader charge is not an oxidation state: in a salt it's usually smaller, and in an alloy it also counts how the atoms share the space.", "Our own script averages the atoms' charges, and gives any maximum of the density on a bond between two like atoms of a non-metal or metalloid to those atoms.", "Electrons between the atoms, as in an electride, count as an atom's unless the density has a maximum there.", "The values leave out spin–orbit coupling."], "values": {"mean_charges_e": {"Ba": 1.16, "Ca": 1.36, "Ag": -1.05, "Au": -1.47}, "mean_basin_volumes_Å3": {"Ba": 29.7, "Ca": 17.5, "Ag": 35.1, "Au": 39.8}}, "structure": {"cell": {"a": 4.725, "b": 4.348, "c": 11.887}, "sites": [["Ba", "2a", 0, 0, 0], ["Ca", "2b", 0.5, 0, 0.2781], ["Ag", "2b", 0.5, 0, 0.5824], ["Au", "2a", 0, 0, 0.7231]], "relaxed_in": "r²SCAN", "starting_structure": "a calculated one from the Alexandria database"}, "ground_state": {"method": "r²SCAN", "program": "our DFT code", "energy_above_hull_meV_per_atom": 53, "magnetic_order": "none"}, "run_times": {"this_property": ["Our DFT code, r²SCAN single point with Bader charges (4 atoms, 1,728 k-points): 55 s on 4 vCPUs (AMD EPYC)."]}}